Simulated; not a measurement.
{"formula": "BaAlSi", "space_group": "P6_3/mmc", "property": "electric field gradients and quadrupole couplings", "method": {"name": "r²SCAN", "program": "dft", "known_error": "In our tests on 74 crystals, 83 quadrupole couplings of various elements lay typically 10% from the measured ones, and within 25% four times in five, though small ones can be far off."}, "notes": ["The gradients are for atoms at rest. Vzz is the tensor's principal value of largest size. A coupling is the size of eQVzz/h, for the isotope's tabulated quadrupole moment Q (Stone, IAEA, INDC(NDS)-0833, 2021). A site's number counts its element's sites in the structure's order."], "caution": "Some of these results are doubtful; see the notes after them.", "structure": {"cell": {"a": 4.304, "c": 31.264}, "sites": [["Ba", "2a", 0, 0, 0], ["Ba", "4e", 0, 0, 0.1667], ["Al", "2c", "1/3", "2/3", 0.25], ["Al", "4f", "1/3", "2/3", 0.0836], ["Si", "2d", "1/3", "2/3", 0.75], ["Si", "4f", "1/3", "2/3", 0.583]], "relaxed_in": "r²SCAN", "starting_structure": "a guess, made by putting other elements into another crystal's structure, and relaxing or resizing it with learned potentials"}, "values": {"sites": {"Ba1": {"Vzz_1e21_V_per_m2": -2.27, "asymmetry": 0.0, "isotope": "137Ba", "quadrupole_coupling_size_MHz": 13.0, "highest_NQR_line_MHz": 6.49}, "Ba2": {"Vzz_1e21_V_per_m2": -1.42, "asymmetry": 0.0, "isotope": "137Ba", "quadrupole_coupling_size_MHz": 8.11, "highest_NQR_line_MHz": 4.06}, "Al1": {"Vzz_1e21_V_per_m2": 0.49, "asymmetry": 0.0, "Vzz_axis": "along c", "isotope": "27Al", "quadrupole_coupling_size_MHz": 1.72, "highest_NQR_line_MHz": 0.516}, "Al2": {"Vzz_1e21_V_per_m2": 0.62, "asymmetry": 0.0, "Vzz_axis": "along c", "isotope": "27Al", "quadrupole_coupling_size_MHz": 2.2, "highest_NQR_line_MHz": 0.66}, "Si1": {"Vzz_1e21_V_per_m2": 0.11, "asymmetry": 0.0}, "Si2": {"Vzz_1e21_V_per_m2": 0.02}}}, "ground_state": {"method": "r²SCAN", "program": "dft", "energy_above_hull_meV_per_atom": 0, "magnetic_order": "none"}, "notes_on_the_results": {"notes": ["By Löwdin's projections, Al1's p orbital along the axis of Vzz holds 0.83 electrons, and the two across it 0.68 each on average; Al2's p orbital along the axis of Vzz holds 0.82 electrons, and the two across it 0.68 each on average. These counts move charge from anions to cations, so they compare only between sites with like neighbours, and to about 0.03 electron. In our tests an imbalance of under 0.2 electron followed the gradient poorly.", "At Ba1, Ba2, Si1 and Si2, a coarser mesh of k-points may change the gradient by up to a quarter, or by 0.04 × 10²¹ V/m² where it is small.", "At Si2 the asymmetry comes out as 0.00. Only Vzz is given as a value, and it shows only that the gradient is near zero, since in a metal so small a one may be mostly the k-mesh's noise."]}, "run_times": {"this_property": ["r²SCAN single point with electric field gradients, 2 runs (18 atoms): 12 s (450 k-points) and 14 s (288 k-points) on 16 vCPUs (Intel Xeon).", "r²SCAN single point (18 atoms, 288 k-points): 14 s on 16 vCPUs (Intel Xeon).", "Together these used 11 vCPU-minutes."]}}